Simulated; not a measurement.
{"formula": "EuClF", "space_group": "P4/nmm", "property": "magnetic ground state among collinear orders", "method": {"name": "r²SCAN", "program": "dft", "known_error": "On compounds whose moments are Eu's in our tests, it told rightly whether a magnet has a net moment or is an antiferromagnet in 40 of 65, gave a net moment to 25 of the 51 antiferromagnets, and gave moments to all 6 that have no magnetic order. Its competing phases and elements may have used any of our builds. Put on one zero, their energies agreed within 0.13 meV per atom in nine of ten, but about one magnetic run in fifty ended in another state."}, "notes": ["The moments are spins alone, and a site's is that within a sphere whose radius is about 0.4 of its atom's shortest bond.", "A crystal with this formula and space group has been made, but this one began from another, predicted structure, and needn't have the same arrangement of atoms.", "r²SCAN can make the volume of a compound of divalent Eu 5% too small.", "r²SCAN puts europium's filled 4f states too high, so the real gap may be much wider than r²SCAN's."], "caution": "Some of these results are doubtful; see the notes after them.", "structure": {"origin_choice": 2, "cell": {"a": 4.551, "c": 6.276}, "sites": [["Eu", "2c", 0.25, 0.25, 0.297], ["Cl", "2a", 0.75, 0.25, 0], ["F", "2b", 0.75, 0.25, 0.5]], "relaxed_in": "r²SCAN", "starting_structure": "a calculated one from the Open Quantum Materials Database"}, "values": {"magnetic_order": "ferromagnetic", "kind_of_order_is_decided_in_this_method": true, "net_moment_μB_per_formula_unit": 7.0, "magnetisation_T": 1.26, "site_moments_μB": {"Eu": 6.82}, "list_of_orders": [{"order": "parallel spins", "energy_meV_per_magnetic_atom": 0}, {"order": "spins opposed in none of the Eu–Eu pairs at 4.10 Å and all at 4.92 Å", "energy_meV_per_magnetic_atom": 2.0}, {"order": "spins opposed in all of the Eu–Eu pairs at 4.10 Å and none at 4.92 Å", "energy_meV_per_magnetic_atom": 2.5}, {"order": "spins opposed in half of the Eu–Eu pairs at 4.10 Å, half at 4.92 Å and none at 6.28 Å", "energy_meV_per_magnetic_atom": 2.6}]}, "ground_state": {"method": "r²SCAN", "program": "dft", "energy_above_hull_meV_per_atom": 182}, "notes_on_the_results": {"notes": ["By their coarse meshes of k-points, the list's energies can be several meV off.", "The crystal lies 182 meV per atom above another structure of this formula, one from the Materials Project in space group P4/nmm too but with its atoms arranged differently.", "This is the lowest state found from eight collinear starts. The list's distances and energies, per Eu, are from rougher runs with fewer k-points, on the structure relaxed from parallel spins. With the full k-points, and relaxed only where that promised a gain, the best other state lies 2.0 meV per Eu higher. The list leaves out further states, from +2.6 up."]}}